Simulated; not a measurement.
{"formula": "V3Rh2", "space_group": "I4/mmm", "property": "electric field gradients and quadrupole couplings", "method": {"name": "r²SCAN", "program": "dft", "known_error": "In our tests on 74 crystals, 83 quadrupole couplings of various elements lay typically 10% from the measured ones, and within 25% four times in five, though small ones can be far off."}, "notes": ["The gradients are for atoms at rest. Vzz is the tensor's principal value of largest size. A coupling is the size of eQVzz/h, for the isotope's tabulated quadrupole moment Q (Stone, IAEA, INDC(NDS)-0833, 2021). A site's number counts its element's sites in the structure's order."], "caution": "Some of these results are doubtful; see the notes after them.", "values": {"sites": {"V1": {"Vzz_1e21_V_per_m2": 4.86, "asymmetry": 0.0, "Vzz_axis": "along c", "isotope": "51V", "quadrupole_coupling_size_MHz": 6.11, "highest_NQR_line_MHz": 1.31}, "V2": {"Vzz_1e21_V_per_m2": 0.28, "asymmetry": 0.0, "Vzz_axis": "along c", "isotope": "51V", "quadrupole_coupling_size_MHz": 0.348, "highest_NQR_line_MHz": 0.075}, "Rh": {"Vzz_1e21_V_per_m2": -0.97, "asymmetry": 0.0}}}, "structure": {"cell": {"a": 2.945, "c": 15.566}, "sites": [["V", "2a", 0, 0, 0], ["V", "4e", 0, 0, 0.4039], ["Rh", "4e", 0, 0, 0.1859]], "relaxed_in": "r²SCAN", "starting_structure": "a calculated one from the Open Quantum Materials Database"}, "ground_state": {"method": "r²SCAN", "program": "dft", "energy_above_hull_meV_per_atom": 110, "magnetic_order": "none"}, "notes_on_the_results": {"notes": ["By Löwdin's projections, V1's d orbitals hold 4.01 electrons, and dxy + dx²−y² − (dxz + dyz)/2 − dz² is +0.10, with z along the axis of Vzz; V2's d orbitals hold 3.91 electrons, and dxy + dx²−y² − (dxz + dyz)/2 − dz² is +0.01, with z along the axis of Vzz. These counts move charge from anions to cations, so they compare only between sites with like neighbours, and to about 0.03 electron. A positive imbalance makes Vzz more positive, but uneven p orbitals, which aren't counted, often outweigh it.", "At Rh, a coarser mesh of k-points may change the gradient by up to a quarter, or by 0.04 × 10²¹ V/m² where it is small."]}, "run_times": {"this_property": ["r²SCAN single point with electric field gradients, 2 runs (5 atoms): 24 s (6,400 k-points) and 30 s (2,700 k-points) on 4 vCPUs (Intel Xeon).", "r²SCAN single point (5 atoms, 1,600 k-points): 13 s on 4 vCPUs (Intel Xeon).", "Together these used 4.5 vCPU-minutes."]}}